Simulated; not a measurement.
{"formula": "Sr2NiAgSn4", "space_group": "Amm2", "property": "optical response and colour of a metal", "method": {"name": "r²SCAN", "program": "dft", "known_error": "In our tests on 21 metals, its reflectance near 633 nm missed the measured one by 4 percentage points in the median, but by 19 to 28 in copper, TiN and AuAl₂, and in an earlier test by 38 in VN."}, "notes": ["The spectrum is that of independent particles, without local fields or spin–orbit coupling. The free electrons' damping isn't calculated, but taken as 0.1 eV. The transitions between bands are smeared by 0.1 eV, and their lifetimes, which would smooth peaks and dips, are left out.", "A reflectance is a flat surface's at normal incidence, and the colour is that of its mirror reflection in daylight. They and ε are means over polarisations. The film is free-standing and has that mean ε, and the sunlight is AM1.5G. The sphere is far smaller than the wavelength, and a value for a range is a mean over photon energy. The dip is the lowest clear local minimum from 390 to 750 nm, and its place is only rough.", "The lowest plasmon is taken as the first energy at which ε₁ rises through zero with an ε₂ under 2, or under 5 if that zero is sharp. The strongest peak of energy loss can lie far higher. Over 8 eV ε₁ often grazes zero, so the plasmon can be many eV wide, and another zero could have counted. Its energy hasn't been tested against measurement."], "values": {"unscreened_plasma_energy_of_free_electrons_eV": 4.22, "least_unscreened_plasma_energy_over_polarisations_eV": 3.29, "polarisation_of_plasmon_and_onset": "along a", "lowest_plasmon_eV": 12.21, "interband_onset_eV": null, "reflectance_percent": {"450 nm": 46, "550 nm": 44, "633 nm": 43, "650 nm": 43}, "permittivity_at_633_nm": {"ε1": 3.3, "ε2": 13}, "dip_in_reflectance": {"wavelength_nm": 650, "reflectance_percent": 43}, "interband_ε2": {"0.5 eV": 53, "0.75 eV": 26, "1 eV": 17, "1.25 eV": 15, "1.5 eV": 15, "2 eV": 13, "3 eV": 14, "5 eV": 6.0}, "colour_CIELAB": {"L*": 72, "a*": 0, "b*": -3, "C*": 3}, "sunlight_absorbed_by_an_opaque_piece_percent": 47, "daylight_through_a_10_nm_film_percent": 31, "width_of_hyperbolic_range_eV": 0.0, "absorption_of_a_small_sphere_in_water_um2_per_um3": {"400 to 700 nm": 16, "700 to 1350 nm": 9.0}, "mean_interband_ε2_from_800_to_2500_nm": 22}, "structure": {"cell": {"a": 4.556, "b": 4.637, "c": 19.748}, "sites": [["Sr", "2a", 0, 0, 0], ["Sr", "2b", 0.5, 0, 0.2174], ["Ni", "2a", 0, 0, 0.7889], ["Ag", "2b", 0.5, 0, 0.4389], ["Sn", "2a", 0, 0, 0.3525], ["Sn", "2a", 0, 0, 0.6609], ["Sn", "2b", 0.5, 0, 0.5754], ["Sn", "2b", 0.5, 0, 0.8518]], "relaxed_in": "r²SCAN", "starting_structure": "a calculated one from the Open Quantum Materials Database"}, "ground_state": {"method": "r²SCAN", "program": "dft", "energy_above_hull_meV_per_atom": 11, "magnetic_order": "none"}, "notes_on_the_results": {"notes": ["The free electrons' plasma energy is 4.22 eV (4.7 along a, 4.5 along b and 3.3 along c). The plasmon is given for light polarised along a, where the crystal conducts best. That polarisation's ε₁ first rises through zero at 1.64 eV, but with an ε₂ of 15 that is too damped to count as a plasmon. The lowest zero that is sharp, or has little loss, is the plasmon at 12.21 eV.", "For light polarised along a, the ε₂ of the transitions between bands is already over 1 at 0.3 eV, the lowest energy that is looked at, so no onset is given. A clear window, in which it stays under 1 just above the plasmon, is looked for only where the plasmon lies under 5 eV.", "At 633 nm, depending on the polarisation, it reflects 46% along a, 38% along b and 46% along c, a contrast of 8 points.", "The absorption of a small sphere of it in water has no strong, clear peak between 0.5 and 5 eV, but rises to 86 μm² per μm³ by 5 eV. The sphere's plasmon needs ε₁ near −3.5 and a small ε₂.", "From 2.59 eV to 3.31 eV, ε₁ is negative for one polarisation and positive for another, and that is the widest of several such stretches. But to count as hyperbolic it has to be larger in size than ε₂ in both, and no such range is 0.05 eV wide. Within that stretch it comes nearest at 2.97 eV, where ε is −3.6 + 17i along a, 0.76 + 12i along b and 3.0 + 14i along c."]}, "run_times": {"this_property": ["r²SCAN single point with independent-particle optics (8 atoms, 320 k-points, 160-point k-mesh for the optics, 131 bands, k·p interpolation between the k-points): 2.4 min on 4 vCPUs (AMD EPYC)."]}}